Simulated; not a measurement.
{"formula": "Na2LiNpCl8", "space_group": "P2/m", "property": "magnetic ground state among collinear orders", "method": {"name": "r²SCAN+U (U = 1 eV on Np)", "program": "dft", "known_error": "Our tests don't give its error for the magnetic order of a compound of Np or Pu, and it can choose the wrong order, or give one to a crystal that really has none."}, "notes": ["The moments are spins alone, and a site's is that within a sphere whose radius is about 0.4 of its atom's shortest bond.", "A label such as Cl2 counts that element's sites, in the structure's order.", "The values with spin–orbit coupling rest on a further run, with no atom moved and the spins started along c. All the others leave it out. A small change in an actinide's spin doesn't show that the coupling matters little.", "The moments on neptunium are the spins alone, without the orbital moment, which opposes the spin and is usually as large or larger. The real moments on neptunium, and their order, may be quite different, or they may vanish."], "caution": "Some of these results are doubtful; see the notes after them.", "values": {"magnetic_order": "ferromagnetic", "kind_of_order_is_decided_in_this_method": false, "net_moment_μB_per_formula_unit": 2.0, "magnetisation_T": 0.071, "site_moments_μB": {"Np": 2.25, "Cl2": -0.04, "Cl3": -0.08}, "with_spin_orbit": {"sizes_of_spin_moments_μB": {"Np": 2.06}, "net_spin_moment_μB_per_formula_unit": 1.89}, "without_it_on_the_same_k_points": {"sizes_of_spin_moments_μB": {"Np": 2.25}, "net_spin_moment_μB_per_formula_unit": 2.0}, "list_of_orders": [{"order": "spins opposed in none of the Np–Np pairs at 6.16 Å, all at 6.45 Å and none at 8.30 Å", "energy_meV_per_magnetic_atom": -0.2}, {"order": "parallel spins", "energy_meV_per_magnetic_atom": 0}, {"order": "spins opposed in none of the Np–Np pairs at 6.16 Å, none at 6.45 Å and all at 8.30 Å", "energy_meV_per_magnetic_atom": 0.1}, {"order": "spins opposed in all of the Np–Np pairs at 6.16 Å, none at 6.45 Å and none at 8.30 Å", "energy_meV_per_magnetic_atom": 0.1}]}, "structure": {"cell": {"a": 6.155, "b": 8.303, "c": 6.45, "beta": 95.74}, "sites": [["Na", "2i", 0, 0.2187, 0], ["Li", "1g", 0.5, 0, 0.5], ["Np", "1h", 0.5, 0.5, 0.5], ["Cl", "2m", 0.2441, 0, 0.2146], ["Cl", "2n", 0.2302, 0.5, 0.1721], ["Cl", "4o", 0.2781, 0.2846, 0.6548]], "relaxed_in": "r²SCAN+U (U = 1 eV on Np)", "starting_structure": "a calculated one from the Alexandria database"}, "ground_state": {"method": "r²SCAN+U", "program": "dft", "energy_above_hull_meV_per_atom": 102}, "notes_on_the_results": {"notes": ["By their coarse meshes of k-points, the list's energies can be several meV off.", "The lowest orders that were compared lie within 1 meV per magnetic atom of each other, so in this method the crystal would order only below about 10 K, if at all, unless other pairs of spins couple more strongly.", "The magnetic order is undecided, since the lowest states are too close to rank with confidence. One of them has opposed spins and no net moment, and the values are for another.", "No state is clearly lower than this one, of those found from nine collinear starts. The list's distances and energies, per Np, are from rougher runs with fewer k-points, on the structure relaxed from parallel spins. With the full k-points, and relaxed only where that promised a gain, the best other state lies 0.2 meV per Np lower. That is so slight that parallel spins are shown by convention. The gap depends on the order: in r²SCAN+U and on the same k-points, another state, with opposed spins and no net moment, has a gap that is 0.06 eV wider. The list leaves out further states, from +0.2 up.", "The electrons with a U may settle in several states, and this is the lowest that a search found in this cell."]}}